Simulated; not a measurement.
{"material": "amorphous Ti₅₅Ta₃₀Cu₁₅", "nominal_atomic_percent": {"Cu": 15.0, "Ta": 30.0, "Ti": 55.0}, "how_its_cells_were_made": "The learned potential PET-MAD-S 1.6 cooled 6 melts of about 100 atoms (starting temperature 1900 to 2100 K) at 15 to 49 K/ps, with its pressure corrected to DFT's, to 45% of their starting temperature, and then to 300 K in a few ps. VASP, in r²SCAN at one k-point, without spin, then relaxed each glass's atoms and volume at 0 K. So fast a quench leaves more disorder than a real glass has, and the composition may really crystallise or unmix.", "cells": 6, "density": {"method": "The volume that VASP's r²SCAN gave after the learned potential's quench.", "known_error": "Against 31 measured amorphous metals it was 3% high on average, and its root-mean-square error in a change was 9%.", "g_per_cm3": 8.92}, "resistivity": {"method": "Calculated by the Kubo–Greenwood formula, in r²SCAN without spin, by our plane-wave PAW DFT code, at 500 eV on a shifted 3×3×3 mesh. The formula's delta function is broadened to a half-width of 0.1 eV at 1/e of its height. The cells' conductivities are averaged over the axes and then over the cells. The structure is VASP's relaxed one, with no thermal motion, so the temperature enters only by the Fermi function. Spin–orbit coupling, localisation beyond the cell, and a real sample's impurities, voids and surfaces are left out.", "known_error": "It narrowly missed our bar on 93 measured amorphous metals with under 40% of Mn, Fe and Co. It was about 10% low on average, and the root-mean-square error of the logarithm was 26% (32% among films), against 53% for one constant. By a split made afterwards, the 71 that are based on transition metals give 21% against 28%, with 83% of clearly different pairs in the right order, where our bar is 85%. All ten that measure over 300 µΩ cm came out at 0.4 to 0.7 of that. Only one of the 93 held nitrogen, and none was a boride or phosphide of an early transition metal.", "numerical_tests": "In tests on other cells, a 4×4×4 mesh moved seven resistivities by −2 to +7%. In PBEsol, 200 atoms moved three glasses' by about 1%, and raised a better conductor's by 19%. Our own sum on VASP's matrix elements agreed within 3% in three cells, in r²SCAN and PBEsol.", "cautions": ["Some of these results are doubtful; see the notes after them."], "at_300_k_microohm_cm": 161.0, "its_standard_error_over_the_cells": 3.0, "by_cell_microohm_cm": {"1": 161.0, "2": 168.0, "3": 153.0, "4": 171.0, "5": 162.0, "6": 156.0}, "at_other_broadenings_microohm_cm": {"0.05 eV": 164.0, "0.2 eV": 159.0, "0.4 eV": 153.0}, "notes_on_the_results": {"cautions": ["In cells 3 and 4, Bragg reflections are stronger than in most of our glasses, and such partial order can lower the resistivity.", "In cell 6, the program found no broadening at which the conductivity is level at 300 K.", "Among the checked alloys that were calculated at 100 to 200 µΩ cm, one constant did as well as this method (22%), so a small difference from another such alloy may not be real."]}}, "thermal_conductivity": {"method": "The electrons' part is from the same Kubo–Greenwood sums, in r²SCAN without spin, by our plane-wave PAW DFT code. The vibrations' part is by the harmonic theory of Allen and Feldman, in r²SCAN without spin, by our plane-wave PAW DFT code. That relaxed the atoms of cells 1 and 2 again, and found the force constants by perturbation theory, at 500 eV and Γ with the levels smeared by 0.2 eV. They were interpolated to 4×4×4 wavevectors, and the theory's delta function was given a standard deviation of 0.51 to 0.55 meV. The structure is frozen at every temperature. Anharmonicity and the long free paths of sound waves are left out.", "known_error": "It failed our check on 17 totals from laboratories, with a root-mean-square error of the logarithm of 44%, against 42% for a guess from one resistivity for all. Without one paper's three Fe–Sn films, whose values are indirect, those are 27 and 39%. By a split made afterwards, the seven non-magnetic ones, all bulk glasses of Zr or Pd, give 9 and 15%, but are too few to judge by. The electrons' part has the resistivity's error. In five non-magnetic glasses the vibrations' part was 0.4 to 0.8 of what the measured total leaves after the Wiedemann–Franz law. Only room temperature was compared.", "total_at_300_k_w_per_m_k": 5.09, "electrons_part_at_300_k_w_per_m_k": 4.53, "their_lorenz_number_v2_per_k2": 2.44e-08, "vibrations_part_at_300_k_w_per_m_k": 0.56, "total_by_temperature_w_per_m_k": {"100 K": 1.95, "150 K": 2.78, "200 K": 3.56, "250 K": 4.33, "300 K": 5.09, "400 K": 6.62, "500 K": 8.18, "600 K": 9.75}}, "thermopower": {"method": "The same Kubo–Greenwood sums, in r²SCAN without spin, by our plane-wave PAW DFT code.", "known_error": "It isn't converged in the mesh or the broadening, and halving or doubling that flipped its sign in about a third of 270 alloys. In three papers' nine glasses, eight of them based on Ca or Ga, its sign was right, and its root-mean-square error was 4 µV/K, against 6 for guessing zero. It didn't follow their changes with composition.", "at_300_k_microvolt_per_k": 2.9, "its_standard_error_over_the_cells": 0.8, "at_other_broadenings_microvolt_per_k": {"0.05 eV": 2.2, "0.2 eV": 3.0}}, "density_of_states": {"method": "Our sums over the same levels, in r²SCAN without spin, by our plane-wave PAW DFT code, each broadened by exp(−x²/s²) with s = 0.15 eV, and counting both spins.", "known_error": "It wasn't checked against measurements. A measured Sommerfeld coefficient is larger than the bare one, by the electrons' coupling to vibrations and spins.", "at_the_fermi_level_per_ev_and_atom": 1.1, "bare_sommerfeld_coefficient_mj_per_k2_and_mole_of_atoms": 2.5, "by_depth_below_the_fermi_level_per_ev_and_atom": {"0.5 eV": 1.28, "1 eV": 1.3, "1.5 eV": 1.06, "2 eV": 0.79, "2.5 eV": 0.8, "3 eV": 0.88, "3.5 eV": 1.16, "4 eV": 1.55, "4.5 eV": 0.63, "5 eV": 0.22, "5.5 eV": 0.15, "6 eV": 0.12, "6.5 eV": 0.1, "7 eV": 0.06, "7.5 eV": 0.04, "8 eV": 0.0}}, "thermodynamics": {"method": "Our harmonic sums over the modes of cells 1 and 2, in r²SCAN without spin, by our plane-wave PAW DFT code, at constant volume and with no part for electrons or spins.", "known_error": "They weren't checked against measurements. They leave out anharmonicity, expansion, the glass transition and the configurational entropy.", "heat_capacity_j_per_g_k": {"100 K": 0.179, "150 K": 0.223, "200 K": 0.244, "250 K": 0.255, "300 K": 0.261, "400 K": 0.268, "500 K": 0.271, "600 K": 0.273}, "vibrational_entropy_at_300_k_j_per_k_and_mole_of_atoms": 35.2, "zero_point_energy_mev_per_atom": 30.0}, "notes_on_the_results": {"remarks": ["1 of the 6 melts showed Bragg peaks at first, and ended amorphous only when cooled again, faster."]}, "run_times": ["r²SCAN ground state and Kubo–Greenwood sums in our DFT code, 6 runs (98 to 102 atoms): 374 to 496 s each on 16 vCPUs (AMD EPYC).", "r²SCAN relaxation, perturbation theory and Allen–Feldman sums in our DFT code, 2 runs (98 to 102 atoms): 856 to 1,200 s each on 16 vCPUs (AMD EPYC)."]}